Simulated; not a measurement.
{"series": "added Cl (1/3 for each (1×1) cell), on bare close-packed faces of the class: metal", "what_changes": "the material, and with it the slab's cell and thickness", "about": "These values are gathered from the members' own records, and the series may have further members that aren't given here. A pair of members is compared in the methods that have both. The methods disagree on it if two put it in opposite orders, each by more than any stated margin, and it's otherwise too close to tell if one is within that margin. Signs are counted likewise. A percentage is null where the mean size is within the margin. Agreement between methods doesn't show that they're right.", "quantities": [{"quantity": "the mean energy of 1/2 Cl₂(g) → Cl(surface), in eV", "methods_and_checks": [{"for": ["bare Ag(111), at 4.6 per nm²", "bare Al(111), at 4.8 per nm²", "bare Au(111), at 4.6 per nm²", "bare Cu(111), at 6.1 per nm²", "bare Ir(111), at 5.2 per nm²", "bare Pd(111), at 5.1 per nm²", "bare Pt(111), at 5.0 per nm²", "bare Rh(111), at 5.4 per nm²", "bare Ru(0001), at 5.3 per nm²", "bare Ti(0001), at 4.5 per nm²"], "about": "r²SCAN+rVV10, on the lowest structures that a search on learned potentials and DFT's relaxations found. A mean or a change counts from the starting surface. RPBE and rev-vdW-DF2 are single points on the r²SCAN+rVV10 structures and lattice, and of those only rev-vdW-DF2 has dispersion. The cell keeps the untreated lattice, so a modified layer can be strained. Energies have no zero-point, thermal or spin–orbit terms, and none is a barrier. Against measurements, r²SCAN+rVV10 overbound atoms on metals by a mean 12% of their bonds (28% for halogens), where RPBE erred by 5%, and its shifts of levels were off by 38%. Both missed our marks."}, {"for": ["bare Co(0001), at 6.3 per nm²", "bare Ni(111), at 6.4 per nm²"], "about": "r²SCAN+rVV10, on the lowest structures that a search on learned potentials and DFT's relaxations found. A mean or a change counts from the starting surface. The cell keeps the untreated lattice, so a modified layer can be strained. Energies have no zero-point, thermal or spin–orbit terms, and none is a barrier. Against measurements, r²SCAN+rVV10 overbound atoms on metals by a mean 12% of their bonds (28% for halogens), where RPBE erred by 5%, and its shifts of levels were off by 38%. Both missed our marks."}], "members": [{"member": "bare Ag(111), at 4.6 per nm²", "note": "The added atoms lie on the surface, and break none of its back bonds.", "r²SCAN+rVV10": -2.03, "RPBE": -1.27, "rev-vdW-DF2": -1.68}, {"member": "bare Al(111), at 4.8 per nm²", "note": "Back bonds broken in the cell: 9. Added atoms that lie beneath a neighbour: 3. Atoms other than H, N, O, S and halogens that lie over 1.2 Å from the starting places that they best match: 1 Al (up to 5.5 Å; 1 lifted by over 1.5 Å, and at most 3.6).", "r²SCAN+rVV10": -2.27, "RPBE": -1.89, "rev-vdW-DF2": -2.17}, {"member": "bare Au(111), at 4.6 per nm²", "note": "The added atoms lie on the surface, and break none of its back bonds.", "r²SCAN+rVV10": -1.29, "RPBE": -0.51, "rev-vdW-DF2": -1.02}, {"member": "bare Co(0001), at 6.3 per nm²", "note": "The added atoms lie on the surface, and break none of its back bonds.", "r²SCAN+rVV10": -2.66, "RPBE": -1.85, "rev-vdW-DF2": -2.36}, {"member": "bare Cu(111), at 6.1 per nm²", "note": "The added atoms lie on the surface, and break none of its back bonds.", "r²SCAN+rVV10": -2.34, "RPBE": -1.49, "rev-vdW-DF2": -1.96}, {"member": "bare Ir(111), at 5.2 per nm²", "note": "The added atoms lie on the surface, and break none of its back bonds.", "r²SCAN+rVV10": -1.96, "RPBE": -1.14, "rev-vdW-DF2": -1.68}, {"member": "bare Ni(111), at 6.4 per nm²", "note": "The added atoms lie on the surface, and break none of its back bonds. Its own record lists a doubt.", "r²SCAN+rVV10": -2.56, "RPBE": -1.67, "rev-vdW-DF2": -2.18}, {"member": "bare Pd(111), at 5.1 per nm²", "note": "The added atoms lie on the surface, and break none of its back bonds. Its own record lists a doubt.", "r²SCAN+rVV10": -2.06, "RPBE": -1.23, "rev-vdW-DF2": -1.78}, {"member": "bare Pt(111), at 5.0 per nm²", "note": "The added atoms lie on the surface, and break none of its back bonds. Its own record lists a doubt.", "r²SCAN+rVV10": -1.59, "RPBE": -0.85, "rev-vdW-DF2": -1.37}, {"member": "bare Rh(111), at 5.4 per nm²", "note": "The added atoms lie on the surface, and break none of its back bonds. Its own record lists a doubt.", "r²SCAN+rVV10": -2.39, "RPBE": -1.55, "rev-vdW-DF2": -2.1}, {"member": "bare Ru(0001), at 5.3 per nm²", "note": "The added atoms lie on the surface, and break none of its back bonds.", "r²SCAN+rVV10": -2.86, "RPBE": -2.05, "rev-vdW-DF2": -2.58}, {"member": "bare Ti(0001), at 4.5 per nm²", "note": "The added atoms lie on the surface, and break none of its back bonds. Its own record lists a doubt.", "r²SCAN+rVV10": -3.95, "RPBE": -3.24, "rev-vdW-DF2": -3.73}], "agreement": {"margin": 0.03, "RPBE against r²SCAN+rVV10": {"on_each_member's_sign": {"agree": 12, "disagree": 0}, "on_each_pair's_order": {"agree": 61, "disagree": 4, "too_close_to_tell": 1}, "mean_difference": 0.768, "mean_absolute_difference_as_percent_of_the_mean_size": 33.0, "mean_absolute_difference_in_changes_between_members_as_percent_of_their_mean_size": 16.3}, "rev-vdW-DF2 against r²SCAN+rVV10": {"on_each_member's_sign": {"agree": 12, "disagree": 0}, "on_each_pair's_order": {"agree": 61, "disagree": 2, "too_close_to_tell": 3}, "mean_difference": 0.279, "mean_absolute_difference_as_percent_of_the_mean_size": 12.0, "mean_absolute_difference_in_changes_between_members_as_percent_of_their_mean_size": 11.4}}}, {"quantity": "the change of the work function, in eV", "methods_and_checks": [{"for": ["bare Ag(111), at 4.6 per nm²", "bare Au(111), at 4.6 per nm²", "bare Cu(111), at 6.1 per nm²", "bare Ir(111), at 5.2 per nm²", "bare Pd(111), at 5.1 per nm²", "bare Pt(111), at 5.0 per nm²", "bare Rh(111), at 5.4 per nm²", "bare Ru(0001), at 5.3 per nm²", "bare Ti(0001), at 4.5 per nm²"], "about": "r²SCAN+rVV10, on the lowest structures that a search on learned potentials and DFT's relaxations found. A mean or a change counts from the starting surface. RPBE and rev-vdW-DF2 are single points on the r²SCAN+rVV10 structures and lattice, and of those only rev-vdW-DF2 has dispersion. The cell keeps the untreated lattice, so a modified layer can be strained. Energies have no zero-point, thermal or spin–orbit terms, and none is a barrier. Against measurements, r²SCAN+rVV10 overbound atoms on metals by a mean 12% of their bonds (28% for halogens), where RPBE erred by 5%, and its shifts of levels were off by 38%. Both missed our marks."}, {"for": ["bare Al(111), at 4.8 per nm²"], "about": "r²SCAN+rVV10, on the lowest structures that a search on learned potentials and DFT's relaxations found. A mean or a change counts from the starting surface. RPBE and rev-vdW-DF2 are single points on the r²SCAN+rVV10 structures and lattice, and of those only rev-vdW-DF2 has dispersion. The cell keeps the untreated lattice, so a modified layer can be strained. Energies have no zero-point, thermal or spin–orbit terms, and none is a barrier. Against measurements, r²SCAN+rVV10 overbound atoms on metals by a mean 12% of their bonds (28% for halogens), where RPBE erred by 5%, and its shifts of levels were off by 38%. Both missed our marks. A rebuilt layer's shift of levels depends on the structure that its search ended in, which all the methods share. In 76 such layers a second search moved it by a mean 22% (0.24 eV) in r²SCAN+rVV10, and by up to 2 eV, with a change of sign. It moved 78 plain overlayers' shifts by a mean 4%, and seven of those by 0.05 to 0.5 eV."}, {"for": ["bare Co(0001), at 6.3 per nm²", "bare Ni(111), at 6.4 per nm²"], "about": "r²SCAN+rVV10, on the lowest structures that a search on learned potentials and DFT's relaxations found. A mean or a change counts from the starting surface. The cell keeps the untreated lattice, so a modified layer can be strained. Energies have no zero-point, thermal or spin–orbit terms, and none is a barrier. Against measurements, r²SCAN+rVV10 overbound atoms on metals by a mean 12% of their bonds (28% for halogens), where RPBE erred by 5%, and its shifts of levels were off by 38%. Both missed our marks."}], "members": [{"member": "bare Ag(111), at 4.6 per nm²", "r²SCAN+rVV10": 1.28, "RPBE": 1.29, "rev-vdW-DF2": 1.14}, {"member": "bare Al(111), at 4.8 per nm²", "r²SCAN+rVV10": 1.0, "RPBE": 1.03, "rev-vdW-DF2": 1.03}, {"member": "bare Au(111), at 4.6 per nm²", "r²SCAN+rVV10": 0.7, "RPBE": 0.71, "rev-vdW-DF2": 0.57}, {"member": "bare Co(0001), at 6.3 per nm²", "r²SCAN+rVV10": 0.06, "RPBE": 0.14, "rev-vdW-DF2": 0.06}, {"member": "bare Cu(111), at 6.1 per nm²", "r²SCAN+rVV10": 0.41, "RPBE": 0.46, "rev-vdW-DF2": 0.38}, {"member": "bare Ir(111), at 5.2 per nm²", "r²SCAN+rVV10": -0.73, "RPBE": -0.69, "rev-vdW-DF2": -0.78}, {"member": "bare Ni(111), at 6.4 per nm²", "note": "Its own record lists a doubt.", "r²SCAN+rVV10": 0.32, "RPBE": 0.1, "rev-vdW-DF2": 0.0}, {"member": "bare Pd(111), at 5.1 per nm²", "note": "Its own record lists a doubt.", "r²SCAN+rVV10": 0.51, "RPBE": 0.44, "rev-vdW-DF2": 0.27}, {"member": "bare Pt(111), at 5.0 per nm²", "note": "Its own record lists a doubt.", "r²SCAN+rVV10": -0.18, "RPBE": -0.16, "rev-vdW-DF2": -0.28}, {"member": "bare Rh(111), at 5.4 per nm²", "note": "Its own record lists a doubt.", "r²SCAN+rVV10": -0.05, "RPBE": -0.06, "rev-vdW-DF2": -0.22}, {"member": "bare Ru(0001), at 5.3 per nm²", "r²SCAN+rVV10": -0.11, "RPBE": -0.08, "rev-vdW-DF2": -0.21}, {"member": "bare Ti(0001), at 4.5 per nm²", "note": "Its own record lists a doubt.", "r²SCAN+rVV10": -0.06, "RPBE": -0.13, "rev-vdW-DF2": -0.29}], "agreement": {"margin": 0.03, "RPBE against r²SCAN+rVV10": {"on_each_member's_sign": {"agree": 12, "disagree": 0}, "on_each_pair's_order": {"agree": 60, "disagree": 2, "too_close_to_tell": 4}, "mean_difference": -0.00833, "mean_absolute_difference_as_percent_of_the_mean_size": 11.8, "mean_absolute_difference_in_changes_between_members_as_percent_of_their_mean_size": 12.6}, "rev-vdW-DF2 against r²SCAN+rVV10": {"on_each_member's_sign": {"agree": 11, "disagree": 0, "too_close_to_tell": 1}, "on_each_pair's_order": {"agree": 60, "disagree": 3, "too_close_to_tell": 3}, "mean_difference": -0.123, "mean_absolute_difference_as_percent_of_the_mean_size": 28.5, "mean_absolute_difference_in_changes_between_members_as_percent_of_their_mean_size": 19.0}}}]}